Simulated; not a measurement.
{"series": "A free film of a compound in the phase tetragonal (P4₂/nmc) with (101) faces, 5 layers of cations thick, at its crystal's own lattice, with 6 × (H2O taken up) on each face of the cell", "what_changes": "the compound", "about": "These values are gathered from the members' own records, and the series may have further members that aren't given here. A pair of members is compared in the methods that have both. The methods disagree on it if two put it in opposite orders, each by more than any stated margin, and it's otherwise too close to tell if one is within that margin. Signs are counted likewise. A percentage is null where the mean size is within the margin. Agreement between methods doesn't show that they're right.", "quantities": [{"quantity": "the mean surface energy of its two faces, against free H2O at 0 K, in J/m²", "methods_and_checks": ["Single points, in VASP unless another code is named, on r²SCAN+rVV10 structures that the learned potential PET-MAD searched, at 0 K with static nuclei. One-shot HSE06 is HSE06's energy and levels on r²SCAN+rVV10's orbitals, without self-consistency. r²SCAN+rVV10's adsorption energies of water, with no vibrations, against 10 heats measured on oxides' powders: 39% off on average (our mark is 25%), and 10 are too large in size; the changes between them are 59% off (mark 50%), and 26 of 33 go the right way. This missed our marks. r²SCAN+rVV10's adsorption energies of water and ammonia, with no vibrations, against 6 from thermal desorption off single faces of TiO2 and MgO: 24% off on average (our mark is 25%), and 5 are too large in size; the changes between them are 40% off (mark 50%), and 6 of 6 go the right way. This met our marks. r²SCAN+rVV10's surface energies with water, against 7 measured on powders: 62% off on average (our mark is 25%), and 0 are too large in size; the changes between them are 92% off (mark 50%), and 13 of 17 go the right way. This missed our marks. A search with twice the effort, from another seed, found a lower form, by over 0.02 J/m², in 3 of 34 films with an ending or moved ions that keep their phase. The largest gain was 0.09 J/m², or 8% of their mean surface energy. The records give the forms so found, but a film with no such start may have missed as much."], "members": [{"member": "HfO2", "note": "The bare film that its change counts from is only metastable, 0.09 J/m² over one that has left the phase, in r²SCAN+rVV10. Some of its molecules are on no cation, and its levels depend on how those are turned, so they aren't compared.", "r²SCAN+rVV10": -0.862, "r²SCAN": -0.82, "PBEsol": -0.919, "LDA": -1.473, "one-shot HSE06": -0.592}, {"member": "ZrO2", "note": "Some of its molecules are on no cation, and its levels depend on how those are turned, so they aren't compared.", "r²SCAN+rVV10": -0.865, "r²SCAN": -0.818, "PBEsol": -0.905, "LDA": -1.442, "one-shot HSE06": -0.585}, {"member": "Hf0.5Zr0.5O2", "note": "The bare film that its change counts from is only metastable, 0.03 J/m² over one that has left the phase, in r²SCAN+rVV10. Some of its molecules are on no cation, and its levels depend on how those are turned, so they aren't compared.", "r²SCAN+rVV10": -0.866, "r²SCAN": -0.82, "PBEsol": -0.914, "LDA": -1.461, "one-shot HSE06": -0.593}], "agreement": {"margin": 0.02, "all methods": {"on_each_member's_sign": {"agree": 3, "disagree": 0}, "on_each_pair's_order": {"agree": 0, "disagree": 0, "too_close_to_tell": 3}}, "r²SCAN against r²SCAN+rVV10": {"on_each_member's_sign": {"agree": 3, "disagree": 0}, "on_each_pair's_order": {"agree": 0, "disagree": 0, "too_close_to_tell": 3}, "mean_difference": 0.045, "mean_absolute_difference_as_percent_of_the_mean_size": 5.2, "mean_absolute_difference_in_changes_between_members_as_percent_of_their_mean_size": null}, "PBEsol against r²SCAN+rVV10": {"on_each_member's_sign": {"agree": 3, "disagree": 0}, "on_each_pair's_order": {"agree": 0, "disagree": 0, "too_close_to_tell": 3}, "mean_difference": -0.0483, "mean_absolute_difference_as_percent_of_the_mean_size": 5.6, "mean_absolute_difference_in_changes_between_members_as_percent_of_their_mean_size": null}, "LDA against r²SCAN+rVV10": {"on_each_member's_sign": {"agree": 3, "disagree": 0}, "on_each_pair's_order": {"agree": 0, "disagree": 0, "too_close_to_tell": 3}, "mean_difference": -0.594, "mean_absolute_difference_as_percent_of_the_mean_size": 68.8, "mean_absolute_difference_in_changes_between_members_as_percent_of_their_mean_size": null}, "one-shot HSE06 against r²SCAN+rVV10": {"on_each_member's_sign": {"agree": 3, "disagree": 0}, "on_each_pair's_order": {"agree": 0, "disagree": 0, "too_close_to_tell": 3}, "mean_difference": 0.274, "mean_absolute_difference_as_percent_of_the_mean_size": 31.7, "mean_absolute_difference_in_changes_between_members_as_percent_of_their_mean_size": null}}}, {"quantity": "the film's energy over the compound's usual crystal, against free H2O at 0 K, in meV per cation", "methods_and_checks": ["Single points, in VASP unless another code is named, on r²SCAN+rVV10 structures that the learned potential PET-MAD searched, at 0 K with static nuclei. One-shot HSE06 is HSE06's energy and levels on r²SCAN+rVV10's orbitals, without self-consistency. r²SCAN+rVV10's adsorption energies of water, with no vibrations, against 10 heats measured on oxides' powders: 39% off on average (our mark is 25%), and 10 are too large in size; the changes between them are 59% off (mark 50%), and 26 of 33 go the right way. This missed our marks. r²SCAN+rVV10's adsorption energies of water and ammonia, with no vibrations, against 6 from thermal desorption off single faces of TiO2 and MgO: 24% off on average (our mark is 25%), and 5 are too large in size; the changes between them are 40% off (mark 50%), and 6 of 6 go the right way. This met our marks. r²SCAN+rVV10's surface energies with water, against 7 measured on powders: 62% off on average (our mark is 25%), and 0 are too large in size; the changes between them are 92% off (mark 50%), and 13 of 17 go the right way. This missed our marks. A search with twice the effort, from another seed, found a lower form, by over 0.02 J/m², in 3 of 34 films with an ending or moved ions that keep their phase. The largest gain was 0.09 J/m², or 8% of their mean surface energy. The records give the forms so found, but a film with no such start may have missed as much."], "members": [{"member": "HfO2", "note": "The bare film that its change counts from is only metastable, 0.09 J/m² over one that has left the phase, in r²SCAN+rVV10. Some of its molecules are on no cation, and its levels depend on how those are turned, so they aren't compared.", "r²SCAN+rVV10": -112.8, "r²SCAN": -81.3, "PBEsol": -121.6, "LDA": -296.4, "one-shot HSE06": -9.7}, {"member": "ZrO2", "note": "Some of its molecules are on no cation, and its levels depend on how those are turned, so they aren't compared.", "r²SCAN+rVV10": -184.7, "r²SCAN": -152.4, "PBEsol": -178.2, "LDA": -354.5, "one-shot HSE06": -69.5}, {"member": "Hf0.5Zr0.5O2", "note": "The bare film that its change counts from is only metastable, 0.03 J/m² over one that has left the phase, in r²SCAN+rVV10. Some of its molecules are on no cation, and its levels depend on how those are turned, so they aren't compared.", "r²SCAN+rVV10": -148.8, "r²SCAN": -116.7, "PBEsol": -150.4, "LDA": -326.4, "one-shot HSE06": -40.9}], "agreement": {"margin": 3.0, "all methods": {"on_each_member's_sign": {"agree": 3, "disagree": 0}, "on_each_pair's_order": {"agree": 3, "disagree": 0}}, "r²SCAN against r²SCAN+rVV10": {"on_each_member's_sign": {"agree": 3, "disagree": 0}, "on_each_pair's_order": {"agree": 3, "disagree": 0}, "mean_difference": 32.0, "mean_absolute_difference_as_percent_of_the_mean_size": 21.5, "mean_absolute_difference_in_changes_between_members_as_percent_of_their_mean_size": 1.1}, "PBEsol against r²SCAN+rVV10": {"on_each_member's_sign": {"agree": 3, "disagree": 0}, "on_each_pair's_order": {"agree": 3, "disagree": 0}, "mean_difference": -1.3, "mean_absolute_difference_as_percent_of_the_mean_size": 3.8, "mean_absolute_difference_in_changes_between_members_as_percent_of_their_mean_size": 21.3}, "LDA against r²SCAN+rVV10": {"on_each_member's_sign": {"agree": 3, "disagree": 0}, "on_each_pair's_order": {"agree": 3, "disagree": 0}, "mean_difference": -177.0, "mean_absolute_difference_as_percent_of_the_mean_size": 119.0, "mean_absolute_difference_in_changes_between_members_as_percent_of_their_mean_size": 19.2}, "one-shot HSE06 against r²SCAN+rVV10": {"on_each_member's_sign": {"agree": 3, "disagree": 0}, "on_each_pair's_order": {"agree": 3, "disagree": 0}, "mean_difference": 109.0, "mean_absolute_difference_as_percent_of_the_mean_size": 73.1, "mean_absolute_difference_in_changes_between_members_as_percent_of_their_mean_size": 16.8}}}, {"quantity": "the energy of the change from the bare film, against free H2O at 0 K, in eV for each (H2O taken up)", "methods_and_checks": ["Single points, in VASP unless another code is named, on r²SCAN+rVV10 structures that the learned potential PET-MAD searched, at 0 K with static nuclei. One-shot HSE06 is HSE06's energy and levels on r²SCAN+rVV10's orbitals, without self-consistency. r²SCAN+rVV10's adsorption energies of water, with no vibrations, against 10 heats measured on oxides' powders: 39% off on average (our mark is 25%), and 10 are too large in size; the changes between them are 59% off (mark 50%), and 26 of 33 go the right way. This missed our marks. r²SCAN+rVV10's adsorption energies of water and ammonia, with no vibrations, against 6 from thermal desorption off single faces of TiO2 and MgO: 24% off on average (our mark is 25%), and 5 are too large in size; the changes between them are 40% off (mark 50%), and 6 of 6 go the right way. This met our marks. r²SCAN+rVV10's surface energies with water, against 7 measured on powders: 62% off on average (our mark is 25%), and 0 are too large in size; the changes between them are 92% off (mark 50%), and 13 of 17 go the right way. This missed our marks. A search with twice the effort, from another seed, found a lower form, by over 0.02 J/m², in 3 of 34 films with an ending or moved ions that keep their phase. The largest gain was 0.09 J/m², or 8% of their mean surface energy. The records give the forms so found, but a film with no such start may have missed as much."], "members": [{"member": "HfO2", "note": "The bare film that its change counts from is only metastable, 0.09 J/m² over one that has left the phase, in r²SCAN+rVV10. Some of its molecules are on no cation, and its levels depend on how those are turned, so they aren't compared.", "r²SCAN+rVV10": -1.125, "r²SCAN": -0.993, "PBEsol": -1.005, "LDA": -1.372, "one-shot HSE06": -0.835}, {"member": "ZrO2", "note": "Some of its molecules are on no cation, and its levels depend on how those are turned, so they aren't compared.", "r²SCAN+rVV10": -1.1, "r²SCAN": -0.973, "PBEsol": -0.992, "LDA": -1.349, "one-shot HSE06": -0.825}, {"member": "Hf0.5Zr0.5O2", "note": "The bare film that its change counts from is only metastable, 0.03 J/m² over one that has left the phase, in r²SCAN+rVV10. Some of its molecules are on no cation, and its levels depend on how those are turned, so they aren't compared.", "r²SCAN+rVV10": -1.113, "r²SCAN": -0.983, "PBEsol": -0.999, "LDA": -1.362, "one-shot HSE06": -0.831}], "agreement": {"margin": 0.03, "all methods": {"on_each_member's_sign": {"agree": 3, "disagree": 0}, "on_each_pair's_order": {"agree": 0, "disagree": 0, "too_close_to_tell": 3}}, "r²SCAN against r²SCAN+rVV10": {"on_each_member's_sign": {"agree": 3, "disagree": 0}, "on_each_pair's_order": {"agree": 0, "disagree": 0, "too_close_to_tell": 3}, "mean_difference": 0.13, "mean_absolute_difference_as_percent_of_the_mean_size": 11.7, "mean_absolute_difference_in_changes_between_members_as_percent_of_their_mean_size": null}, "PBEsol against r²SCAN+rVV10": {"on_each_member's_sign": {"agree": 3, "disagree": 0}, "on_each_pair's_order": {"agree": 0, "disagree": 0, "too_close_to_tell": 3}, "mean_difference": 0.114, "mean_absolute_difference_as_percent_of_the_mean_size": 10.2, "mean_absolute_difference_in_changes_between_members_as_percent_of_their_mean_size": null}, "LDA against r²SCAN+rVV10": {"on_each_member's_sign": {"agree": 3, "disagree": 0}, "on_each_pair's_order": {"agree": 0, "disagree": 0, "too_close_to_tell": 3}, "mean_difference": -0.248, "mean_absolute_difference_as_percent_of_the_mean_size": 22.3, "mean_absolute_difference_in_changes_between_members_as_percent_of_their_mean_size": null}, "one-shot HSE06 against r²SCAN+rVV10": {"on_each_member's_sign": {"agree": 3, "disagree": 0}, "on_each_pair's_order": {"agree": 0, "disagree": 0, "too_close_to_tell": 3}, "mean_difference": 0.282, "mean_absolute_difference_as_percent_of_the_mean_size": 25.4, "mean_absolute_difference_in_changes_between_members_as_percent_of_their_mean_size": null}}}, {"quantity": "the mean surface stress, in N/m", "methods_and_checks": ["Single points, in VASP unless another code is named, on r²SCAN+rVV10 structures that the learned potential PET-MAD searched, at 0 K with static nuclei. One-shot HSE06 is HSE06's energy and levels on r²SCAN+rVV10's orbitals, without self-consistency. It hasn't been checked against measurements. A search with twice the effort, from another seed, found a lower form, by over 0.02 J/m², in 3 of 34 films with an ending or moved ions that keep their phase. The largest gain was 0.09 J/m², or 8% of their mean surface energy. The records give the forms so found, but a film with no such start may have missed as much."], "members": [{"member": "HfO2", "note": "The bare film that its change counts from is only metastable, 0.09 J/m² over one that has left the phase, in r²SCAN+rVV10. Some of its molecules are on no cation, and its levels depend on how those are turned, so they aren't compared.", "r²SCAN+rVV10": 0.23}, {"member": "ZrO2", "note": "Some of its molecules are on no cation, and its levels depend on how those are turned, so they aren't compared.", "r²SCAN+rVV10": 0.24}, {"member": "Hf0.5Zr0.5O2", "note": "The bare film that its change counts from is only metastable, 0.03 J/m² over one that has left the phase, in r²SCAN+rVV10. Some of its molecules are on no cation, and its levels depend on how those are turned, so they aren't compared.", "r²SCAN+rVV10": 0.19}]}]}